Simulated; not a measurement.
{"formula": "La3RhGa", "space_group": "C2/m", "property": "orbital make-up of the electronic states", "method": {"name": "r²SCAN, with Löwdin's projections of the states", "program": "our DFT code", "known_error": "In our tests on 61 crystals, our DFT code and VASP agreed within 0.05 eV on a centre and 1 point on a share nine times in ten, but another choice of orbitals often changes a share by 10 to 60% of itself, and typically moves a centre by 0.1 eV, or by 0.3 for an early metal's d and 0.7 for a metal's p."}, "notes": ["Our DFT code projects the states on free atoms' orbitals, made orthogonal by Löwdin's method, and our own script averages over energy, so counts and shares are approximate.", "A shell's centre is the mean energy of the middle 80% of its filled states, over all its element's atoms, and its marks are the means around their 10% and 90% points. Its count includes its share of the bonds, so a formally empty shell has one too.", "Energies are from the Fermi level, and states are counted down to −12 eV, or −17 for La 5d, Ga 4s and Ga 4p. A shell may have gaps between its marks, so its centre is a mean and needn't be a level. Weight in a distant band can pull a mark far out, and the centre too.", "Densities of states are of both spins, and are converged to about 5%, except beside narrow peaks and in dips. Those at the Fermi level are averaged over about 0.1 eV, so beside a steep edge they take in its tail.", "The rest of the states lies in shells that aren't named, such as most elements' outer s, or in no orbital, as between the atoms. Most metals' empty p shells aren't projected on, so their neighbours' counts and shares take in part of that weight.", "The d shell of La is wide enough to take in part of the neighbours' states, so its weight in the filled states and at the Fermi level can be too high.", "The f shell of La is empty in the free atom, so its count is mixed in from other states, and its weight in the filled states and at the Fermi level depends much on the projection."], "values": {"filled_shells": {"La 5d": {"electrons_per_atom": 2.2, "centre_eV": -1.7, "lower_mark_eV": -4.0, "upper_mark_eV": -0.3}, "La 4f": {"electrons_per_atom": 0.2, "centre_eV": -1.54, "lower_mark_eV": -3.2, "upper_mark_eV": -0.2}, "Rh 4d": {"electrons_per_atom": 8.3, "centre_eV": -2.77, "lower_mark_eV": -3.4, "upper_mark_eV": -1.8}, "Ga 4s": {"electrons_per_atom": 1.2, "centre_eV": -6.02, "lower_mark_eV": -7.1, "upper_mark_eV": -4.0}, "Ga 4p": {"electrons_per_atom": 2.1, "centre_eV": -1.62, "lower_mark_eV": -4.1, "upper_mark_eV": -0.6}}, "states_at_the_fermi_level_per_eV_per_atom": 0.75, "mean_states_per_eV_per_atom_in_ranges_from_the_fermi_level": {"−1.5 to 0 eV": 0.75, "−0.3 to 0 eV": 0.79, "0 to 0.3 eV": 0.77, "0 to 1.5 eV": 1.07}, "shares_at_the_fermi_level_percent": {"La 5d": 63, "Ga 4p": 9, "La 4f": 8, "Rh 4d": 5, "Ga 4s": 1, "the rest": 13}, "states_at_the_fermi_level_per_eV_per_atom_of_its_element": {"La 5d": 0.79, "La 4f": 0.1, "Rh 4d": 0.2, "Ga 4s": 0.039, "Ga 4p": 0.36}}, "structure": {"cell": {"a": 11.75, "b": 5.473, "c": 9.496, "beta": 111.98}, "sites": [["La", "4i", 0.1232, 0, 0.413], ["La", "4i", 0.3466, 0, 0.8643], ["La", "4i", 0.3747, 0, 0.2297], ["Rh", "4i", 0.3948, 0, 0.5575], ["Ga", "4i", 0.0867, 0, 0.9443]], "relaxed_in": "r²SCAN", "starting_structure": "a calculated one from the Alexandria database"}, "ground_state": {"method": "r²SCAN", "program": "our DFT code", "energy_above_hull_meV_per_atom": 62, "magnetic_order": "none"}, "notes_on_the_results": {"notes": ["Within 1.5 eV of the Fermi level the density of states, per eV and atom and averaged over about 0.1 eV, is highest (1.65) at the upper end of that range. Within 1.5 eV of the Fermi level it is lowest (0.55) at −0.60 eV."]}, "run_times": {"this_property": ["Our DFT code, r²SCAN single point with density of states (10 atoms, 196 k-points, 1,568-point k-mesh for the density of states): 72 s on 16 vCPUs (AMD EPYC)."]}}